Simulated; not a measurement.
{"series": "W adatoms on faces of Ir", "what_changes": "the face", "about": "These values are gathered from the members' own records, and the series may have further members that aren't given here. A pair of members is compared in the methods that have both. The methods disagree on it if two put it in opposite orders, each by more than any stated margin, and it's otherwise too close to tell if one is within that margin. Signs are counted likewise. A percentage is null where the mean size is within the margin. Agreement between methods doesn't show that they're right.", "quantities": [{"quantity": "barrier for hopping, in the easiest direction, in eV", "methods_and_checks": ["Plane-wave PAW in the DFT code. Sites and paths were searched on a learned potential that was corrected to each member's first method, and were converged in every semilocal one, while any hybrid's values are single points. A barrier for hopping is the highest saddle on the lowest route that was found from the adatom's lowest site to a copy of it, less that site's energy. On flat faces, mostly of metals, r²SCAN+rVV10's barriers have a median error of 26% against 87 measurements, which misses our mark of 20%."], "members": [{"member": "Ir(100)", "r²SCAN+rVV10": 1.739, "PBEsol": 1.69, "RPBE": 1.58}, {"member": "Ir(111)", "r²SCAN+rVV10": 0.668, "PBEsol": 0.68, "RPBE": 0.651}], "agreement": {"margin": 0.02, "all methods": {"on_each_member's_sign": {"agree": 2, "disagree": 0}, "on_each_pair's_order": {"agree": 1, "disagree": 0}}, "PBEsol against r²SCAN+rVV10": {"on_each_member's_sign": {"agree": 2, "disagree": 0}, "on_each_pair's_order": {"agree": 1, "disagree": 0}, "mean_difference": -0.0185, "mean_absolute_difference_as_percent_of_the_mean_size": 2.5, "mean_absolute_difference_in_changes_between_members_as_percent_of_their_mean_size": 5.7}, "RPBE against r²SCAN+rVV10": {"on_each_member's_sign": {"agree": 2, "disagree": 0}, "on_each_pair's_order": {"agree": 1, "disagree": 0}, "mean_difference": -0.088, "mean_absolute_difference_as_percent_of_the_mean_size": 7.3, "mean_absolute_difference_in_changes_between_members_as_percent_of_their_mean_size": 13.3}}}, {"quantity": "barrier for exchange with a surface atom, in eV", "methods_and_checks": ["Plane-wave PAW in the DFT code. Sites and paths were searched on a learned potential that was corrected to each member's first method, and were converged in every semilocal one, while any hybrid's values are single points. In an exchange the adatom takes a surface atom's place, and that atom becomes the adatom. On flat faces, mostly of metals, r²SCAN+rVV10's barriers have a median error of 26% against 87 measurements, which misses our mark of 20%."], "members": [{"member": "Ir(100)", "r²SCAN+rVV10": 0.973, "PBEsol": 1.1, "RPBE": 0.847}, {"member": "Ir(110)", "note": "Its own record lists a doubt.", "PBEsol": 0.894, "r²SCAN+rVV10": 0.85, "RPBE": 0.779}], "agreement": {"margin": 0.02, "all methods": {"on_each_member's_sign": {"agree": 2, "disagree": 0}, "on_each_pair's_order": {"agree": 1, "disagree": 0}}, "PBEsol against r²SCAN+rVV10": {"on_each_member's_sign": {"agree": 2, "disagree": 0}, "on_each_pair's_order": {"agree": 1, "disagree": 0}, "mean_difference": 0.0855, "mean_absolute_difference_as_percent_of_the_mean_size": 9.4, "mean_absolute_difference_in_changes_between_members_as_percent_of_their_mean_size": 67.5}, "RPBE against r²SCAN+rVV10": {"on_each_member's_sign": {"agree": 2, "disagree": 0}, "on_each_pair's_order": {"agree": 1, "disagree": 0}, "mean_difference": -0.0985, "mean_absolute_difference_as_percent_of_the_mean_size": 10.8, "mean_absolute_difference_in_changes_between_members_as_percent_of_their_mean_size": 44.7}}}, {"quantity": "adsorption energy, in eV", "methods_and_checks": ["Plane-wave PAW in the DFT code. Sites and paths were searched on a learned potential that was corrected to each member's first method, and were converged in every semilocal one, while any hybrid's values are single points. An adsorption energy is from the clean slab and the free atom, and is negative where the atom binds. Against 26 measured adsorption energies of metal atoms, nearly all on metals, r²SCAN+rVV10's median error is 26% (0.53 eV; always guessing the measured median gives 15%), and it binds too strongly in 21. That misses our mark of 10%."], "members": [{"member": "Ir(100)", "r²SCAN+rVV10": -7.961, "PBEsol": -8.659, "RPBE": -7.244}, {"member": "Ir(110)", "note": "Its own record lists a doubt.", "PBEsol": -8.648, "r²SCAN+rVV10": -7.832, "RPBE": -7.126}, {"member": "Ir(111)", "r²SCAN+rVV10": -6.661, "PBEsol": -7.414, "RPBE": -6.13}], "agreement": {"margin": 0.02, "all methods": {"on_each_member's_sign": {"agree": 3, "disagree": 0}, "on_each_pair's_order": {"agree": 2, "disagree": 0, "too_close_to_tell": 1}}, "PBEsol against r²SCAN+rVV10": {"on_each_member's_sign": {"agree": 3, "disagree": 0}, "on_each_pair's_order": {"agree": 2, "disagree": 0, "too_close_to_tell": 1}, "mean_difference": -0.756, "mean_absolute_difference_as_percent_of_the_mean_size": 10.1, "mean_absolute_difference_in_changes_between_members_as_percent_of_their_mean_size": 9.1}, "RPBE against r²SCAN+rVV10": {"on_each_member's_sign": {"agree": 3, "disagree": 0}, "on_each_pair's_order": {"agree": 3, "disagree": 0}, "mean_difference": 0.651, "mean_absolute_difference_as_percent_of_the_mean_size": 8.7, "mean_absolute_difference_in_changes_between_members_as_percent_of_their_mean_size": 14.3}}}]}